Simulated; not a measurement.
{"material": "amorphous Al₇₇Hf₁₄La₉ oxide", "family": "amorphous high-κ oxides", "design": {"base": "Al", "second": "La", "second_percent": 9, "third": "Hf", "third_percent": 14, "fourth": null, "fourth_percent": 0, "nitrogen": 0}, "nominal_atomic_percent": {"Al": 29.96, "Hf": 5.45, "La": 3.5, "O": 61.09}, "method": "One cell of this glass, which learned potentials quenched from the melt and DFT then relaxed. One cell's values scatter about the glass's. Springs kept the hot anions from pairing. So fast a quench leaves more disorder than a real glass has, and the composition may really crystallise or unmix. VASP then calculated the cells in r²SCAN+rVV10 at one k-point, without spin. A cell counts as relaxed if no force is over 0.15 eV/Å. A learned potential proposes how the ions follow a strain or a field, and directions in which it slides are pinned. That can leave one cell's modulus a fifth too high. The moduli are Voigt's averages, an upper bound. Neighbours are counted within 1.32 times the cation's usual distance to its three nearest anions, and their means are over the cations. The mean bond length averages each kind of bond's median. The formation energy is from the elements' crystals and molecules, whose runs had their own cutoff and k-meshes, with no correction. The electrons' responses are plain r²SCAN's. The spectrum is of independent electrons on a finer mesh, with the empty bands raised by HSE06's shift. Tauc's line is fitted where α is 30,000 to 200,000 per cm, and no gap is given where it ends well below the cells' lowest transitions. The index is at 633 nm, from ε∞ in a finite field, with that spectrum's dispersion.", "check_against_measurements": {"summary": "Against measurements on dense films and bulk glasses of oxides and oxynitrides, this method's mean error, and its root-mean-square error in a change, were: density 1% low and 5% (45 cases); Young's modulus 18% low and 21% (29 cases); index 1% high and 3% (34 cases); dielectric constant κ 3% low and 37% (76 cases); Tauc gap 13% low and 23% (31 cases, and 1 with no value). Over amorphous materials of all sorts, they were 1% high and 2% for 50 bond lengths, and 1% high and 13% for 53 coordination numbers. No formation energy or thermal conductivity was compared.", "properties": {"density": {"bar": "met", "least_change_taken_as_resolved": "12%"}, "Young's modulus": {"bar": "missed, with an error in a change of 21% (23% among films), against a bar of 11% and 64% for predicting no change", "least_change_taken_as_resolved": "26%"}, "refractive index": {"bar": "missed, with an error in a change of 4.1% among films, against a bar of 3.5% and 19% for predicting no change", "least_change_taken_as_resolved": "7%"}, "dielectric constant κ": {"bar": "missed, with an error in a change of 37% (45% among films), against a bar of 15% and 90% for predicting no change", "least_change_taken_as_resolved": "57%"}, "Tauc gap": {"bar": "missed, with an error in a change of 23%, against a bar of 9% and 39% for predicting no change", "least_change_taken_as_resolved": "26%"}, "mean bond length": {"bar": "missed, with an error in a change of 2.7% among films, against a bar of 2% and 22% for predicting no change", "least_change_taken_as_resolved": "4%"}, "mean coordination number": {"bar": "missed, with an error in a change of 13% (15% among films), against a bar of 10% and 69% for predicting no change", "least_change_taken_as_resolved": "17%"}}}, "atoms_in_the_cell": {"Al": 31, "Hf": 6, "La": 3, "O": 63}, "density_g_per_cm3": 4.575, "youngs_modulus_gpa": 137.797, "mean_coordination": 4.925, "mean_bond_length_angstrom": 1.941, "formation_energy_ev_per_atom": -3.337, "bulk_modulus_gpa": 105.211, "shear_modulus_gpa": 53.755, "failures": [], "structure_from_the_learned_potential": {"cubic_cell_side_angstrom": 10.659, "positions_angstrom": {"Al": [[8.902, 8.954, 9.097], [3.13, 8.705, 9.607], [4.21, 7.314, 4.148], [0.406, 8.119, 8.056], [8.82, 1.247, 10.053], [6.406, 7.466, 1.866], [6.951, 5.795, 4.073], [6.194, 4.452, 10.056], [5.183, 4.48, 2.066], [6.164, 7.966, 9.473], [8.771, 3.999, 5.826], [3.126, 8.546, 6.856], [3.945, 10.377, 4.711], [3.059, 2.54, 6.416], [3.624, 3.96, 4.152], [4.001, 6.151, 0.104], [4.063, 1.24, 2.249], [9.437, 4.186, 0.363], [1.036, 7.851, 3.097], [9.913, 2.64, 2.884], [0.495, 2.491, 5.603], [9.848, 10.635, 4.401], [0.622, 0.095, 7.304], [3.589, 3.195, 9.168], [3.766, 9.265, 2.033], [7.114, 2.355, 7.716], [7.243, 2.447, 1.765], [7.151, 10.51, 3.573], [4.969, 0.264, 8.427], [0.659, 6.881, 0.109], [6.653, 10.216, 0.589]], "Hf": [[2.042, 0.87, 10.496], [8.504, 5.977, 8.72], [1.892, 4.061, 1.127], [9.875, 9.797, 1.645], [5.803, 1.925, 5.087], [0.125, 2.893, 8.614]], "La": [[1.51, 5.605, 6.107], [5.176, 5.41, 6.969], [9.136, 7.6, 5.13]], "O": [[1.472, 1.908, 7.101], [4.421, 7.618, 9.933], [5.166, 0.008, 1.544], [7.619, 8.017, 8.388], [7.935, 4.968, 7.202], [0.647, 0.747, 9.002], [3.451, 4.443, 2.381], [5.982, 1.078, 7.22], [0.109, 5.255, 0.839], [4.258, 4.533, 10.126], [3.204, 10.584, 3.132], [6.001, 3.418, 0.975], [9.944, 2.513, 10.522], [8.303, 9.949, 4.789], [10.395, 3.718, 6.735], [4.575, 3.44, 5.692], [10.59, 9.218, 3.618], [3.218, 6.864, 7.236], [3.805, 1.422, 9.147], [7.617, 6.963, 2.958], [7.392, 1.275, 0.429], [1.844, 3.107, 9.864], [1.495, 9.181, 6.972], [0.808, 3.151, 2.375], [8.687, 1.886, 8.408], [2.069, 3.308, 5.041], [0.047, 0.699, 5.689], [3.82, 9.529, 8.155], [3.02, 2.066, 1.125], [3.719, 0.99, 5.859], [3.155, 3.881, 7.627], [8.697, 3.434, 1.891], [5.803, 6.749, 5.059], [5.998, 4.448, 3.569], [5.67, 10.584, 4.518], [10.097, 4.693, 9.139], [3.032, 9.736, 0.354], [1.569, 7.94, 9.402], [6.266, 6.107, 9.109], [2.754, 7.947, 2.86], [6.019, 9.967, 9.51], [3.733, 8.724, 5.246], [5.385, 6.054, 1.256], [8.475, 5.393, 4.804], [9.791, 2.996, 4.569], [9.933, 9.524, 7.813], [7.93, 4.841, 10.371], [6.826, 8.299, 0.412], [0.671, 0.195, 1.014], [2.318, 6.119, 0.475], [6.024, 3.384, 8.645], [9.71, 0.872, 2.906], [7.422, 2.799, 6.006], [0.533, 6.762, 4.356], [7.042, 1.647, 3.335], [10.331, 6.838, 7.098], [8.966, 10.139, 10.365], [5.104, 8.247, 2.768], [4.439, 2.371, 3.504], [7.76, 9.843, 2.078], [9.855, 7.491, 9.629], [0.258, 7.99, 1.469], [3.446, 5.723, 4.657]]}}, "structure_relaxed_by_dft": {"cubic_cell_side_angstrom": 10.655, "positions_angstrom": {"Al": [[8.886, 8.945, 9.091], [3.124, 8.696, 9.609], [4.206, 7.314, 4.139], [0.399, 8.115, 8.055], [8.837, 1.238, 10.046], [6.415, 7.463, 1.86], [6.959, 5.785, 4.064], [6.187, 4.439, 10.061], [5.183, 4.461, 2.078], [6.155, 7.978, 9.466], [8.768, 3.995, 5.827], [3.12, 8.549, 6.848], [3.938, 10.374, 4.709], [3.058, 2.538, 6.424], [3.603, 3.952, 4.15], [4.01, 6.151, 0.122], [4.064, 1.248, 2.237], [9.436, 4.185, 0.357], [1.036, 7.861, 3.091], [9.922, 2.645, 2.881], [0.494, 2.488, 5.603], [9.841, 10.637, 4.397], [0.602, 0.095, 7.308], [3.595, 3.195, 9.169], [3.768, 9.266, 2.024], [7.107, 2.35, 7.712], [7.248, 2.44, 1.765], [7.14, 10.493, 3.573], [4.965, 0.262, 8.423], [0.654, 6.877, 0.113], [6.652, 10.213, 0.589]], "Hf": [[2.037, 0.881, 10.489], [8.486, 5.969, 8.724], [1.894, 4.076, 1.12], [9.869, 9.798, 1.644], [5.8, 1.931, 5.074], [0.124, 2.896, 8.61]], "La": [[1.507, 5.601, 6.096], [5.162, 5.408, 6.963], [9.132, 7.596, 5.12]], "O": [[1.469, 1.913, 7.103], [4.423, 7.621, 9.949], [5.164, 0.008, 1.54], [7.606, 8.007, 8.377], [7.926, 4.953, 7.198], [0.625, 0.752, 9.002], [3.449, 4.458, 2.387], [5.981, 1.069, 7.218], [0.105, 5.259, 0.842], [4.257, 4.531, 10.134], [3.212, 10.587, 3.124], [6.0, 3.405, 0.977], [9.95, 2.511, 10.519], [8.302, 9.934, 4.78], [10.385, 3.717, 6.736], [4.569, 3.437, 5.69], [10.597, 9.221, 3.626], [3.204, 6.867, 7.233], [3.795, 1.42, 9.128], [7.624, 6.964, 2.96], [7.412, 1.268, 0.433], [1.842, 3.113, 9.855], [1.49, 9.186, 6.972], [0.823, 3.151, 2.378], [8.682, 1.888, 8.405], [2.066, 3.298, 5.04], [0.033, 0.704, 5.695], [3.818, 9.518, 8.157], [3.028, 2.079, 1.109], [3.719, 0.997, 5.851], [3.151, 3.886, 7.627], [8.7, 3.428, 1.888], [5.803, 6.74, 5.045], [6.016, 4.428, 3.574], [5.663, 10.578, 4.516], [10.079, 4.687, 9.15], [3.026, 9.74, 0.353], [1.556, 7.946, 9.405], [6.261, 6.102, 9.114], [2.755, 7.951, 2.865], [6.018, 9.966, 9.507], [3.738, 8.719, 5.243], [5.4, 6.039, 1.265], [8.475, 5.387, 4.804], [9.782, 2.993, 4.57], [9.918, 9.515, 7.805], [7.918, 4.825, 10.369], [6.833, 8.295, 0.406], [0.671, 0.204, 1.014], [2.319, 6.124, 0.468], [6.007, 3.372, 8.648], [9.707, 0.875, 2.9], [7.422, 2.79, 5.999], [0.538, 6.763, 4.347], [7.037, 1.638, 3.331], [10.33, 6.83, 7.091], [8.978, 10.128, 10.358], [5.107, 8.24, 2.756], [4.437, 2.384, 3.488], [7.754, 9.839, 2.075], [9.84, 7.48, 9.621], [0.257, 7.994, 1.468], [3.451, 5.717, 4.663]]}}, "run_times": ["melt and quench on the learned potential PET-MAD-S 1.6 (with VASP's single points, to correct its pressure), 6 runs (98 to 103 atoms): 2,824 to 9,657 s each on 4 vCPUs (AMD EPYC, Intel Xeon).", "r²SCAN+rVV10 relaxation in VASP, 6 runs (98 to 103 atoms): 341 to 886 s each on 16 vCPUs (AMD EPYC).", "r²SCAN response to a field in VASP, 4 runs (98 to 103 atoms): 774 to 2,911 s each on 16 vCPUs (AMD EPYC, Intel Xeon).", "r²SCAN+rVV10 force constants in VASP, 4 runs (98 to 103 atoms): 559 to 1,352 s each on 16 vCPUs (AMD EPYC).", "r²SCAN+rVV10 elastic constants in VASP, 6 runs (98 to 103 atoms): 927 to 2,532 s each on 16 vCPUs (AMD EPYC, Intel Xeon).", "HSE06 levels in VASP, 4 runs (98 to 103 atoms): 133 to 213 s each on 16 vCPUs (AMD EPYC, Intel Xeon).", "r²SCAN optical spectrum in VASP, 4 runs (98 to 103 atoms): 482 to 1,014 s each on 16 vCPUs (AMD EPYC, Intel Xeon)."]}